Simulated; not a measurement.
{"formula": "Rb3K2TlCl6", "space_group": "C2/m", "property": "orbital make-up of the electronic states", "method": {"name": "r²SCAN+rVV10, with Löwdin's projections of the states", "program": "our DFT code", "known_error": "In our tests on 61 crystals, our DFT code and VASP agreed within 0.05 eV on a centre and 1 point on a share nine times in ten, but another choice of orbitals often changes a share by 10 to 60% of itself, and typically moves a centre by 0.1 eV, or by 0.3 for an early metal's d and 0.7 for a metal's p."}, "notes": ["Our DFT code projects the states on free atoms' orbitals, made orthogonal by Löwdin's method, and our own script averages over energy, so counts and shares are approximate.", "A shell's centre is the mean energy of the middle 80% of its filled states, over all its element's atoms, and its marks are the means around their 10% and 90% points. Its count includes its share of the bonds, so a formally empty shell has one too.", "Energies are from the valence-band top, and states are counted down to −17 eV. A shell may have gaps between its marks, so its centre is a mean and needn't be a level. Weight in a distant band can pull a mark far out, and the centre too.", "The shares of the highest filled and the lowest empty state are means over any states that are degenerate with them. Those within 0.3 eV can differ, since a flatter band nearby can outweigh that state.", "The rest of the states lies in shells that aren't named, such as most elements' outer s, or in no orbital, as between the atoms. Most metals' empty p shells aren't projected on, so their neighbours' counts and shares take in part of that weight.", "These states are calculated without spin–orbit coupling, which would split Rb 4p and Tl 6p.", "The remaining notes are on the crystal's structure and ground state.", "Without spin–orbit coupling, the gap in r²SCAN+rVV10 of a halide of Tl or Pb is typically about 10% too narrow.", "With spin–orbit coupling a gap in r²SCAN+rVV10 is usually too narrow, so it needn't be nearer the real one than the gap without."], "structure": {"cell": {"a": 19.737, "b": 4.531, "c": 9.079, "beta": 103.04}, "sites": [["Rb", "2a", 0, 0, 0], ["Rb", "4i", 0.3352, 0, 0.6655], ["K", "4i", 0.3324, 0, 0.1649], ["Tl", "2c", 0, 0, 0.5], ["Cl", "4i", 0.1664, 0, 0.594], ["Cl", "4i", 0.1693, 0, 0.0773], ["Cl", "4i", 0.4955, 0, 0.2505]], "relaxed_in": "r²SCAN+rVV10", "starting_structure": "a calculated one from the Alexandria database"}, "values": {"filled_shells": {"Rb 4p": {"electrons_per_atom": 6.0, "centre_eV": -9.07, "lower_mark_eV": -9.2, "upper_mark_eV": -9.0}, "K 3p": {"electrons_per_atom": 6.0, "centre_eV": -11.71, "lower_mark_eV": -11.8, "upper_mark_eV": -11.7}, "Tl 6s": {"electrons_per_atom": 1.9, "centre_eV": -2.86, "lower_mark_eV": -3.9, "upper_mark_eV": 0.0}, "Tl 6p": {"electrons_per_atom": 0.8, "centre_eV": null, "lower_mark_eV": null, "upper_mark_eV": -1.4}, "Cl 3p": {"electrons_per_atom": 5.7, "centre_eV": -1.31, "lower_mark_eV": -1.8, "upper_mark_eV": -1.0}}, "shares_within_0.3_eV_of_the_valence_band_top_percent": {"Cl 3p": 67, "Tl 6s": 30, "the rest": 3}, "shares_within_0.3_eV_of_the_conduction_band_bottom_percent": {"Tl 6p": 61, "Cl 3p": 6, "the rest": 33}, "shares_of_the_highest_filled_state_percent": {"Cl 3p": 67, "Tl 6s": 31, "the rest": 2}, "shares_of_the_lowest_empty_state_percent": {"Tl 6p": 61, "Cl 3p": 5, "the rest": 35}}, "ground_state": {"method": "r²SCAN+rVV10", "program": "our DFT code", "energy_above_hull_meV_per_atom": 11, "magnetic_order": "none"}, "notes_on_the_results": {"notes": ["Part of Tl 6p lies far down, among the s bands, which pull its lower mark down to −13.6 eV, and can pull its centre too, which comes out at −3.88 eV, so neither is given as a value.", "The highest energy at which Rb 4p holds most of the states is −8.95 eV, and the next band begins 4.95 eV above that. The highest energy at which K 3p holds most of the states is −11.60 eV, and the next band begins 2.15 eV above that."]}, "run_times": {"this_property": ["Our DFT code, r²SCAN+rVV10 single point with density of states (12 atoms, 108 k-points, 1,183-point k-mesh for the density of states): 97 s on 16 vCPUs (Intel Xeon)."]}}